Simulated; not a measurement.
{"step": "SiN* → N* + Si*", "face": "MnP-type RhSi(011)", "about": "Part of a survey of atoms and small clusters of C, B, Si and P, some with N or O, which a precursor or co-reactant might leave in the thermal atomic layer deposition of RhSi on itself. The slab was cut from the crystal at rev-vdW-DF2's lattice (a = 5.570, b = 3.107, c = 6.393 Å), and is 7.0 Å thick, with its lowest 50% of atoms held and Si outermost. In rev-vdW-DF2 it had the lowest surface energy of 38 endings of 9 low-index faces that aren't polar, each in its smallest cell, at chemical potentials midway between those of the film's equilibria with its two neighbouring solids. In rev-vdW-DF2's tests of this slab with Cl, CO and an adatom, a finer k-mesh than the energies' moved an energy of adsorption by up to 0.02 eV (1.2%), and more held layers by 0.05 eV (3.8%), where the percentages are of those energies' mean size. The film is taken to be this form of the crystal, though it may grow in another, or be amorphous.", "method": "Plane-wave PAW DFT in our DFT code. rev-vdW-DF2 made the structures and vibrations, from starts that learned potentials proposed, and r²SCAN+rVV10, optB88-vdW and RPBE are single points on those structures. optB88-vdW is close kin to rev-vdW-DF2, so their agreement shows little, and RPBE has no dispersion, so it binds large fragments too weakly. A star marks what is adsorbed. Each fragment is alone in its cell on a clean face, where a film that grows is crowded and rough. Energies are electronic, with no zero-point energy unless they say so. The slab is Rh48Si48, with its lowest 48 atoms held, in a cell of 1.58 nm² by 22.5 Å, with a dipole correction. Its k-mesh is 2×2 shifted for structures and 2×2 shifted for energies, which are extrapolated from a Gaussian smearing of 0.2 eV. Each energy had a search for lower electronic states. rev-vdW-DF2's also tested for a magnet, and the other methods have spin only where it found one. Wavenumbers are with the slab held still, so by the reduced mass the stretch of a bond to one of its atoms is too low, by up to about half where that atom is much the lighter. Reactants and products are each at their lowest found, and apart, from runs that aren't among those timed here. Atoms count as bonded within 1.22 times the sum of their covalent radii plus 0.1 Å, and hollows of different stacking aren't told apart.", "search": "The learned potential PET-MAD began 18 scans and 40 guesses with the bonds half made, and refined the lowest, which it also tried at 24 other places. Another learned potential climbed from 32 copies of the lowest tops. DFT tried 3 of the lowest paths, and a lower one may exist. Moves between sites and conformers are taken to be faster than the step. One calculator jumped between all these structures, which is the likely cause of any warning on its trajectory's energy.", "known_errors": ["Against 15 barriers of small molecules on Ru, Rh, Ir and NiAl, derived from measurements (three are those of functionals that match molecular beams, one of them RPBE), the mean absolute error was 0.41 eV (46% of the mean size) in rev-vdW-DF2, 0.50 (55%) in r²SCAN+rVV10, 0.35 (39%) in optB88-vdW and 0.16 (18%) in RPBE. On average rev-vdW-DF2 put the 7 from the gas 0.56 eV (77%) too low, the 5 splittings on the surface 0.29 eV (31%) too low and the 3 recombinations 0.28 eV (22%) too high. In rev-vdW-DF2, 29 differences between them of over 0.2 eV (0.87 on average) were 58% off, and 86% had the right sign. So rev-vdW-DF2 missed our pass mark (0.2 eV and 25%, with differences under 50% off and 85% right in sign). RPBE met it. Trends between faces are barely tested. No measured case had a halogen, a precursor or a large ligand, or was on Mo or a silicide.", "No measured case had B, Si, P, a bare cluster or a C–C scission, and the error in an energy of formation grows with each atom.", "A random 162 steps were searched again on PET-MAD alone, about three times as hard and from another seed. In rev-vdW-DF2 its top was over 0.1 eV lower (about 14% of a typical barrier) in 24, and that much higher in 11. Only 10 of the lower ones were converged saddles that lead to the products, and those were at most 0.5 eV lower.", "As a test of the program alone, VASP made r²SCAN+rVV10 single points on the same structures for 1099 steps of smaller fragments without spin. Its barriers differed from our DFT code's by a mean 0.004 eV (0.6% of their mean size), and by at most 0.03."], "outcome": "The top is a saddle that was converged on DFT's forces, with a negative curvature along its mode. DFT relaxations from its two sides gave the structures before and after it. Those could stop at 0.05 eV/Å, so either may be a shelf and no true minimum.", "top_above_the_reactants_eV": {"rev-vdW-DF2": 1.26, "r²SCAN+rVV10": 1.48, "optB88-vdW": 1.26, "RPBE": 1.18, "range": "0.30 eV, 23% of their mean size (0.22 eV without RPBE)"}, "reaction_energy_eV": {"rev-vdW-DF2": 0.8, "r²SCAN+rVV10": 0.91, "optB88-vdW": 0.78, "RPBE": 0.65, "range": "0.26 eV, 33% of their mean size (0.13 eV without RPBE)", "signs": "agree"}, "rates": {"about": "By transition-state theory, at kT/h over the highest in free energy of the top and the two sides, with no tunnelling, diffusion or count of equivalent paths. Where two fragments meet, a constant is per site, and is to be multiplied by both coverages. The adsorbate's atoms vibrate harmonically on a rigid slab, with imaginary modes and those under 50 cm⁻¹ raised to that, which understates the entropy of what is loosely bound.", "°C": [200, 300, 400], "forward": {"rev-vdW-DF2_zero_point_change_to_the_top_eV": -0.04, "rev-vdW-DF2_prefactor_over_the_top_at_300_°C_per_s": "6.5e+12", "log10_rate_constant_per_s": {"rev-vdW-DF2": [-0.2, 2.1, 3.7], "r²SCAN+rVV10": [-2.6, 0.1, 2.1], "optB88-vdW": [-0.2, 2.1, 3.7], "RPBE": [0.6, 2.8, 4.3], "range": [3.2, 2.7, 2.2], "range_without_RPBE": [2.4, 2.0, 1.6]}}, "backward": {"rev-vdW-DF2_zero_point_change_to_the_top_eV": -0.02, "rev-vdW-DF2_prefactor_over_the_top_at_300_°C_per_s": "6.0e+12", "log10_rate_constant_per_s": {"rev-vdW-DF2": [8.1, 9.0, 9.6], "r²SCAN+rVV10": [6.8, 7.9, 8.6], "optB88-vdW": [7.9, 8.7, 9.4], "RPBE": [7.4, 8.3, 9.0], "range": [1.3, 1.1, 1.0], "range_without_RPBE": [1.3, 1.1, 1.0]}}}, "in_rev-vdW-DF2": {"apart": {"SiN*": "N to 1 Rh and 1 Si; Si to 3 Rh and 2 Si", "N*": "N to 2 Rh and 2 Si", "Si*": "Si to 4 Rh and 2 Si"}, "along_the_path": {"before": {"eV_against_the_top_on_the_structures_mesh": -0.34, "parting_N1–Si2_Å": 1.85, "bonded": "N to 1 Rh and 2 Si; Si to 3 Rh and 2 Si"}, "top": {"eV_against_the_top_on_the_structures_mesh": 0.0, "parting_N1–Si2_Å": 2.45, "bonded": "N to 1 Rh and 2 Si; Si to 3 Rh and 2 Si"}, "after": {"eV_against_the_top_on_the_structures_mesh": -0.25, "parting_N1–Si2_Å": 3.36, "bonded": "N to 2 Rh and 2 Si; Si to 4 Rh and 2 Si"}}, "at_the_top": {"bonds_to_the_slab_Å": {"N1–Si(s)": [1.82, 1.9], "N1–Rh(s)": [2.22], "Si2–Rh(s)": [2.48, 2.55, 2.61], "Si2–Si(s)": [2.6, 2.88]}, "bader_charge_e": -1.12, "bader_charges_e": {"N1": -1.61, "Si2": 0.49}, "work_function_eV": {"clean": 4.84, "with_it": 4.89}, "d_band_centre_of_the_bonded_atoms_when_clean_eV": -2.06, "largest_move_of_a_slab_atom_Å": 0.32, "wavenumbers_cm-1": "213i 183 191 279 437 466", "structure_Å": "N1 0.00 0.00 1.01; Si2 -1.10 2.19 0.95; Rh(s) -0.65 0.71 -0.99; Si(s) 1.47 0.92 0.24; Si(s) -0.80 -1.47 0.28; Si(s) -1.26 2.98 -1.52; Rh(s) -3.24 1.77 -0.47; Rh(s) 0.86 3.20 -0.32; Si(s) -3.08 4.07 0.04"}}, "run_times": ["a search for a fragment's poses with the learned potential PET-MAD (98 atoms): 327 s on 16 vCPUs (Intel Xeon).", "a search for a step's saddles with the learned potential PET-MAD (98 atoms): 590 s on 16 vCPUs (Intel Xeon).", "rev-vdW-DF2 search for a saddle and its ends in our DFT code, with the learned potential PET-MAD choosing the steps (98 atoms): 1,123 s on 16 vCPUs (Intel Xeon).", "rev-vdW-DF2 relaxation of a slab in our DFT code (96 atoms): 34 s on 16 vCPUs (AMD EPYC).", "rev-vdW-DF2 single point on a slab in our DFT code, with a search for lower electronic states, 3 runs (96 to 98 atoms): 20 to 324 s each on 16 vCPUs (AMD EPYC, Intel Xeon).", "r²SCAN+rVV10 single point on a slab in our DFT code, with a search for lower electronic states, 2 runs (96 to 98 atoms): 98 to 140 s each on 16 vCPUs (AMD EPYC).", "optB88-vdW single point on a slab in our DFT code, with a search for lower electronic states, 2 runs (96 to 98 atoms): 34 to 37 s each on 16 vCPUs (AMD EPYC, Intel Xeon).", "RPBE single point on a slab in our DFT code, with a search for lower electronic states, 2 runs (96 to 98 atoms): 19 to 29 s each on 16 vCPUs (AMD EPYC).", "searches for saddles and their ends with a learned potential, and not DFT (98 atoms): 19 s on one shared H100.", "rev-vdW-DF2 force constants of an adsorbate by finite differences in our DFT code (98 atoms): 206 s on 16 vCPUs (AMD EPYC)."]}